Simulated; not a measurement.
{"formula": "Sc2In", "space_group": "P6_3/mmc", "property": "surface energy and work function", "of": {"face": "(1 1 -2 0)", "termination": "Sc2In, with Sc2In at 2.52 Å beneath it as cut"}, "method": {"name": "r²SCAN on a slab", "program": "dft", "known_error": "In our r²SCAN tests on four faces of Fe and Ni, work functions were 0.25 to 1.0 eV too low, and Fe's mean surface energy matched measurement; other magnets' are untested."}, "notes": ["Those differ slightly, which adds to the error of any difference between the runs, and can by itself fail a check.", "The slab was started in the crystal's magnetic order, and no other was tried at the face.", "The surface stress is rough: in our test on one face of a metal, it went from 0.8 to 1.9 N/m with the mesh and the thickness.", "The moments are sizes, for each element's outermost atoms, however deep those lie. Each is within a sphere whose radius is about 0.4 of its atom's shortest bond, so a change in that bond at the face changes the value by that alone.", "The cut breaks 21.9 Sc–In (2.91 to 3.30 Å) and 14.6 Sc–Sc (3.30 Å) bonds per nm², for the two new faces together.", "The slab is bare and stoichiometric. A learned potential (PET-OMat) chose its cut and starting positions, from which r²SCAN relaxed it. A reconstruction may have been missed, and no other thickness was tried.", "The remaining notes are on the crystal's structure and ground state.", "r²SCAN can give a metal moments that are too large, or that the real one lacks, and can choose the wrong order."], "caution": "The crystal's structure or ground state is in some doubt; see the notes after the results.", "values": {"surface_energy_J_per_m2": 1.15, "work_function_eV": 3.81, "tensile_surface_stress_averaged_over_directions_N_per_m": 1.5, "outer_atoms_move_out_from_slab_middle_A": {"Sc": {"least": -0.17, "greatest": 0.17}, "In": 0.0}, "moment_within_spheres_of_topmost_atoms_μB": {"Sc": 0.36}, "their_moment_within_spheres_in_the_crystal_μB": {"Sc": 0.33}}, "structure": {"cell": {"a": 5.034, "c": 6.296}, "sites": [["Sc", "2a", 0, 0, 0], ["Sc", "2c", "1/3", "2/3", 0.25], ["In", "2d", "1/3", "2/3", 0.75]], "relaxed_in": "r²SCAN", "starting_structure": "a calculated one from the Materials Project", "slab": {"atoms": 30, "thickness_A": 12.6, "surface_cell": {"a": 6.3, "b": 8.72, "gamma": 90.0}}}, "ground_state": {"method": "r²SCAN", "program": "dft", "energy_above_hull_meV_per_atom": 0, "magnetic_order": "ferromagnetic", "kind_of_order_is_decided_in_this_method": false}, "notes_on_the_results": {"notes": ["The remaining notes are on the crystal's structure and ground state.", "The magnetic order is undecided, since the lowest states are too close to rank with confidence."]}, "run_times": {"this_property": ["The learned potential PET-OMat, first guess at the structure, which DFT may not use (6 atoms): 12 s on 4 vCPUs (AMD EPYC).", "The learned potential PET-OMat, screening and relaxations of candidate slabs, 3 runs (at most 96 atoms): from 19 s (1 face) to 2.7 min (13 faces) on 16 vCPUs, summing to 3.7 min.", "r²SCAN relaxation in a fixed cell, 5 runs (spin-polarised, cell with vacuum): from 23 s (12 atoms, 64 k-points, 4 steps) to 3.5 min (36 atoms, 24 k-points, 5 steps) on 16 vCPUs (AMD EPYC), summing to 10 min.", "r²SCAN single point, 8 runs (spin-polarised): from 33 s (6 atoms, 1,638 k-points) to 3.5 min (36 atoms, 54 k-points, cell with vacuum) on 16 vCPUs (AMD EPYC), summing to 10 min.", "r²SCAN single point, 2 runs (6 atoms, spin-polarised): 34 s (11×11×11 k-mesh) and 92 s (1,485 k-points) on 4 vCPUs (AMD EPYC).", "r²SCAN relaxation in a fixed cell (18 atoms, 48 k-points, spin-polarised, cell with vacuum, 4 steps): 3.4 min on 16 vCPUs (AMD EPYC).", "Together these used 7.5 vCPU-hours.", "These runs were for 5 cuts of its faces together."]}}